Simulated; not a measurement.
{"formula": "ZrCr2", "space_group": "Cmcm", "property": "surface energy and work function", "of": {"face": "(0 0 1)", "termination": "half a plane of Cr, with Zr at 0.54 Å beneath it as cut"}, "method": {"name": "r²SCAN on a slab", "program": "dft", "known_error": "In our r²SCAN tests on four faces of Fe and Ni, work functions were 0.25 to 1.0 eV too low, and Fe's mean surface energy matched measurement; other magnets' are untested."}, "notes": ["The slab was started in the crystal's magnetic order, and no other was tried at the face.", "The surface stress is rough: in our test on one face of a metal, it went from 0.8 to 1.9 N/m with the mesh and the thickness.", "The moments are sizes, for each element's outermost atoms, however deep those lie. Each is within a sphere whose radius is about 0.4 of its atom's shortest bond, so a change in that bond at the face changes the value by that alone.", "The cut leaves half of one plane on each side, and a face that ends in a whole plane can have very different values.", "The slab is bare and stoichiometric. A learned potential (PET-OMat) chose its cut and starting positions, from which r²SCAN relaxed it. A reconstruction may have been missed, and no other thickness was tried.", "The remaining notes are on the crystal's structure and ground state.", "A real form can lie above another if it is made at high pressure or temperature. DFT can also misrank two forms, as r²SCAN puts rutile above anatase, and hcp Co above bcc.", "r²SCAN puts the magnetic metals Cr, Fe and Co too low in energy beside many of their compounds, so one that has been made can seem unstable, most of all where that element is among its competing phases.", "r²SCAN can give a metal moments that are too large, or that the real one lacks, and can choose the wrong order.", "r²SCAN's large moments on Cr made several metals' volumes over 5% too large in our tests."], "caution": "The crystal's structure or ground state is in some doubt; see the notes after the results.", "values": {"surface_energy_J_per_m2": 2.17, "work_function_eV": 3.11, "tensile_surface_stress_averaged_over_directions_N_per_m": 0.2, "outer_atoms_move_out_from_slab_middle_A": {"Cr": -0.02}, "moment_within_spheres_of_topmost_atoms_μB": {"Cr": 3.57}, "their_moment_within_spheres_in_the_crystal_μB": {"Cr": 2.55}}, "structure": {"cell": {"a": 5.4, "b": 8.618, "c": 8.578}, "sites": [["Zr", "8f", 0, 0.3322, 0.0627], ["Cr", "4a", 0, 0, 0], ["Cr", "4c", 0, 0.8193, 0.25], ["Cr", "8g", 0.2493, 0.077, 0.25]], "relaxed_in": "r²SCAN", "starting_structure": "a measured one from the Crystallography Open Database", "slab": {"atoms": 48, "thickness_A": 17.2, "surface_cell": {"a": 5.4, "b": 8.62, "gamma": 90.0}}}, "ground_state": {"method": "r²SCAN", "program": "dft", "energy_above_hull_meV_per_atom": 135, "magnetic_order": "ferrimagnetic"}, "notes_on_the_results": {"notes": ["The cut breaks 38.7 Zr–Cr (2.91 to 3.11 Å), 12.9 Cr–Cr (2.62 to 2.65 Å) and 12.9 Zr–Zr (3.09 to 3.23 Å) bonds per nm², for the two new faces together.", "Another cut of this face gives 2.01 J/m², as the mean of its two sides.", "The remaining notes are on the crystal's structure and ground state.", "Its volume ends 7% larger than in the measured structure from which it began, which is beyond the usual error.", "The crystal's relaxation began in space group P6_3/mmc with 12 atoms in the primitive cell, and didn't keep that symmetry.", "Another structure of this formula, one from the Materials Project in space group I4_1/amd, lies 16 meV per atom below the crystal.", "A non-collinear magnetic order, of which none was calculated, is likely to be lower."]}, "run_times": {"this_property": ["The learned potential PET-OMat, first guess at the structure, which DFT may not use (12 atoms): 6 s on 4 vCPUs (AMD EPYC).", "The learned potential PET-OMat, screening and relaxations of candidate slabs, 3 runs (at most 96 atoms): from 69 s (1 face) to 4.6 min (13 faces) on 16 vCPUs, summing to 7.2 min.", "r²SCAN relaxation in a fixed cell, 4 runs (spin-polarised, cell with vacuum): from 80 s (36 atoms, 35 k-points, 6 steps) to 3.8 min (48 atoms, 35 k-points, 8 steps) on 16 vCPUs (AMD EPYC), summing to 9.6 min.", "r²SCAN single point, 8 runs (spin-polarised): from 36 s (12 atoms, 968 k-points) to 2.5 min (48 atoms, 77 k-points, cell with vacuum) on 16 vCPUs (AMD EPYC), summing to 13 min.", "Together these used 7.9 vCPU-hours.", "These runs were for 4 cuts of its faces together."]}}